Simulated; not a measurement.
{"formula": "YNiSn2", "space_group": "Pnma", "property": "Bader charges", "method": {"name": "r²SCAN, with Bader's analysis of the density", "program": "our DFT code", "known_error": "In our tests on over 100 crystals, our DFT code's and VASP's mean charges of an element differed by 0.01 e in the median, and by about 0.3 e at most, in perchlorates, where our DFT code's match a calculation with all the electrons."}, "notes": ["Sites are numbered by element in the order of the structure's list, and are given only where an element's atoms differ by 0.05 e or more.", "A Bader charge is not an oxidation state: in a salt it's usually smaller, and in an alloy it also counts how the atoms share the space.", "Our own script averages the atoms' charges, and gives any maximum of the density on a bond between two like atoms of a non-metal or metalloid to those atoms.", "Electrons between the atoms, as in an electride, count as an atom's unless the density has a maximum there.", "The values leave out spin–orbit coupling."], "caution": "The crystal's structure or ground state is in some doubt; see the notes after the results.", "structure": {"cell": {"a": 16.035, "b": 4.415, "c": 14.668}, "sites": [["Y", "4c", 0.124, 0.25, 0.231], ["Y", "4c", 0.1511, 0.25, 0.9738], ["Y", "4c", 0.3555, 0.25, 0.1083], ["Ni", "4c", 0.1975, 0.25, 0.7502], ["Ni", "4c", 0.2005, 0.25, 0.4577], ["Ni", "4c", 0.4488, 0.25, 0.6041], ["Sn", "4c", 0.0358, 0.25, 0.7451], ["Sn", "4c", 0.0445, 0.25, 0.4525], ["Sn", "4c", 0.2859, 0.25, 0.6075], ["Sn", "4c", 0.3131, 0.25, 0.3265], ["Sn", "4c", 0.3264, 0.25, 0.8738], ["Sn", "4c", 0.4792, 0.25, 0.4223]], "relaxed_in": "r²SCAN", "starting_structure": "a calculated one from the Materials Project"}, "values": {"mean_charges_e": {"Y": 1.63, "Ni": -0.75, "Sn": -0.44}, "charges_of_unlike_sites_e": {"Y1": 1.63, "Y2": 1.59, "Y3": 1.67, "Sn1": -0.29, "Sn2": -0.42, "Sn3": -0.97, "Sn4": -0.26, "Sn5": -0.36, "Sn6": -0.32}, "mean_basin_volumes_Å3": {"Y": 16.5, "Ni": 16.9, "Sn": 26.6}}, "ground_state": {"method": "r²SCAN", "program": "our DFT code", "energy_above_hull_meV_per_atom": 0, "magnetic_order": "none"}, "notes_on_the_results": {"notes": ["The remaining notes are on the crystal's structure and ground state.", "Learned potentials relaxed some other structures of this formula and put them higher, and DFT didn't calculate them, so one may still be lower."]}, "run_times": {"this_property": ["Our DFT code, r²SCAN single point with Bader charges (48 atoms, 108 k-points): 2.5 min on 16 vCPUs (AMD EPYC)."]}}